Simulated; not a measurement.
{"formula": "Ag2ZnGa5", "space_group": "C2/m", "property": "plasma frequency and Fermi velocity", "method": {"name": "r²SCAN", "program": "The DFT code and BoltzTraP2 26.3.1", "known_error": "In our tests on 28 metals, its plasma frequencies missed the measured ones by 13% in the median and were mostly too high, most of all in the magnets Fe and FeSn, at 1.7 and 2.6 times the measured."}, "notes": ["The sums over the Fermi surface are at 300 K, without spin–orbit coupling. The plasma frequency is Drude's, unscreened. All electrons are taken to have one mean free path λ, which isn't calculated. Correlations that make electrons heavier are left out."], "caution": "Some of these results are doubtful; see the notes after them.", "structure": {"cell": {"a": 9.065, "b": 6.029, "c": 5.578, "beta": 115.72}, "sites": [["Ag", "2a", 0, 0, 0], ["Ag", "2b", 0, 0.5, 0], ["Zn", "2c", 0, 0, 0.5], ["Ga", "2d", 0, 0.5, 0.5], ["Ga", "4e", 0.25, 0.25, 0], ["Ga", "4f", 0.25, 0.25, 0.5]], "relaxed_in": "r²SCAN", "starting_structure": "a calculated one from the Alexandria database"}, "values": {"plasma_frequency_eV": 7.99, "rms_fermi_velocity_1e5_m_per_s": 11.7, "resistivity_times_mean_free_path_1e-16_ohm_m2": 9.58, "lowest_plasma_frequency_eV": 7.44, "highest_plasma_frequency_eV": 8.61, "resistivity_times_mean_free_path_along_best_axis_1e-16_ohm_m2": 8.39, "resistivity_times_mean_free_path_along_worst_axis_1e-16_ohm_m2": 10.8}, "ground_state": {"method": "r²SCAN", "program": "dft", "energy_above_hull_meV_per_atom": 108, "magnetic_order": "none"}, "notes_on_the_results": {"notes": ["The plasma frequency is 8.61 eV along b, 7.88 at 11° from c and 7.44 at 11° from the normal to the bc plane, with a root mean square of 7.99. On their own k-mesh, these sums have 0.30 states per eV and atom at the Fermi level.", "The resistivity times λ is 8.39 × 10⁻¹⁶ Ω m² along b, 9.87 at 4° from the normal to the ab plane and 10.8 at 4° from a, with a harmonic mean of 9.58.", "A check of the slopes at some points suggests that the interpolation makes the plasma frequency about 6% too low.", "The remaining notes are on the crystal's structure and ground state.", "The crystal's relaxation began in space group P-1 with 8 atoms in the primitive cell, and ended within 0.03 Å of the higher symmetry of space group C2/m."]}, "run_times": {"this_property": ["r²SCAN single point with band energies, 20 runs (8 atoms, 7×7×7 k-mesh): from 14 s (bands at 282 k-points) to 35 s (bands at 1,607 k-points) on 16 vCPUs (AMD EPYC), summing to 8.5 min.", "BoltzTraP2, band interpolation and Boltzmann transport, 3 runs (8 atoms): from 12 s (6 bands, 282 irreducible k-points) to 28 s (7 bands, 2,138 irreducible k-points) on 4 vCPUs (Intel Xeon), summing to 54 s.", "BoltzTraP2, band interpolation and Boltzmann transport, 2 runs (8 atoms, 7 bands): 2.2 min (6,008 irreducible k-points) and 13 min (12,854 irreducible k-points) on 32 vCPUs (AMD EPYC).", "Together these used 10 vCPU-hours."]}}